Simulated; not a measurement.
{"subject": "Diffusion of one Ru adatom at an A step (with a square microfacet), with Ag in every third site of its edge, of Ru(0001)", "series": ["Ru adatoms at an A step (with a square microfacet) of Ru(0001), with a solute in its edge, in which the solute changes"], "substrate": "The cell has AgRu₁₀₇ and one adatom, in 8.07 × 19.12 Å at 90°, and is 24.5 Å high. It was cut from the hcp crystal (a = 2.691 Å in PBEsol, and r²SCAN+rVV10's c/a of 1.577), with close-packed rows along x, and its lowest 54 atoms are held. The slab is the vicinal (1 0 -1 8) face, whose straight steps have no kinks and lie only four or five rows apart. The added element's arrangement is a chosen model, and wasn't compared with others, such as mixed, clustered or misfitted ones. The clean slab was relaxed in each semilocal method, also from one random shake, which found nothing lower by over 0.02 eV. No other reconstruction was tried, whatever the real face does.", "method": {"PBEsol": "Plane-wave PAW in the DFT code, with a cutoff of 420 eV (the middle of a smooth one), 4 × 2 k-points shifted off Γ, Gaussian smearing of 0.15 eV extrapolated to zero, and a dipole correction. Spin is collinear, with a free moment. Each site and saddle is converged to 0.03 eV/Å on DFT's own forces, and each saddle's DFT curvature along its path is negative or nearly zero, unless a doubt says otherwise. Forces had an SCF tolerance of 1e-6 eV an atom, which is looser than the default. Each energy had the default, and the program's search for lower electronic states. In a magnetic slab that search keeps the order of the slab's moments.", "r²SCAN+rVV10": "Converged in the same way at its own lattice constant (+0.2%), with a cutoff of 450 eV. Its points began at PBEsol's, and it had no search of its own for other sites or paths.", "RPBE": "Converged in the same way at its own lattice constant (+1.6%), with a cutoff of 420 eV. Its points began at PBEsol's, and it had no search of its own for other sites or paths.", "search": "The learned potential PET-MAD-S v1.6.0 and then PET-OMAD-S v1.0.0, corrected to this case's 68 PBEsol points, proposed the structures. From 31 unlike places it found 14 sites and traced 12 paths between sites, and 6 exchanges with one surface atom, of which DFT followed the lowest if it came within about 0.6 eV of the hops. Every energy here is DFT's, but which sites a saddle joins, and the stability of each point in other directions, rest on that corrected potential.", "left_out": "The energies have no zero-point or thermal part, and no spin–orbit coupling. The cell is neutral, and the surface has no defects but those named."}, "known_errors": ["Against 5 measured barriers along steps, r²SCAN+rVV10's median error is 35% (0.27 eV), and against 10 measured Ehrlich–Schwoebel barriers it is 0.15 eV (120% of their mean size), with 0.68 eV the worst. PBEsol's are 39% and 136%, and RPBE's 30% and 98%. Always guessing the median measured value would err by 18% and 0.05 eV (44%), so both miss our marks. It was noticed afterwards that one measured descent probably counts from a trap at the step's brink. Counted so, r²SCAN+rVV10's median error falls to 0.10 eV (85%), which still misses. Real steps have kinks, at which descent can be easier. On flat faces, mostly of metals, r²SCAN+rVV10's barriers have a median error of 26% against 87 measurements, which misses our mark of 20%.", "Against 26 measured adsorption energies of metal atoms, nearly all on metals, r²SCAN+rVV10's median error is 26% (0.53 eV; always guessing the measured median gives 15%), and it binds too strongly in 21. That misses our mark of 10%.", "A harder search from other starts, begun on another potential, was made for 7 random cases of this sort (1 slower one had not ended, and may do worse). It changed none of 27 barriers by over 0.03 eV, and 1 more had a value in only one of the searches. Rearranged structures are only met by chance, and it met one over 0.1 eV below the usual search's lowest in none of those cases.", "In 4 random cases at steps, one more layer with a finer k-mesh and more vacuum changed barriers by a mean of 0.02 eV (4% of their mean size) and at most 0.05 eV, and adsorption energies by a mean of 0.01 eV (1% or less of their mean size) and at most 0.01 eV. It changed one case's Ehrlich–Schwoebel barriers by more, from +0.09 to -0.06 eV by a hop, and from -0.07 to -0.16 by exchange. Wider terraces weren't tried. "], "meanings": "An adsorption energy is from the clean slab and the free atom, and is negative where the atom binds. The terrace's hop runs along the step, between the first and second rows behind the edge's own. A barrier for descending counts from the lowest site at the brink, or from the terrace's if the brink has none. An Ehrlich–Schwoebel barrier is the descent's saddle less that of the terrace's hop. In an exchange the adatom takes the place of an atom of the edge, and pushes it out to the step's foot. Exchange on the terrace and along the foot isn't covered, though on some (100) faces it is the terrace's easier move.", "doubts": ["Some of these results are doubtful; see the notes after them."], "energies_eV": {"barrier for hopping along the step's foot": {"PBEsol": 1.699, "r²SCAN+rVV10": 1.389, "RPBE": 1.488}, "barrier for descending by a hop": {"PBEsol": 1.051, "r²SCAN+rVV10": 0.828, "RPBE": 0.816}, "barrier for descending by exchange": {"PBEsol": 0.484, "r²SCAN+rVV10": 0.394, "RPBE": 0.49}, "energy at the step's foot, from the terrace": {"PBEsol": -1.103, "r²SCAN+rVV10": -1.07, "RPBE": -0.883}, "adsorption energy at the step's foot": {"PBEsol": -7.424, "r²SCAN+rVV10": -6.378, "RPBE": -5.732}, "adsorption energy in the rearranged structure": {"PBEsol": -7.787}}, "agreement_between_methods": ["The barrier for hopping along the step's foot spans 0.310 eV among these 3 methods, or 20% of their mean size.", "They disagree on the sign of the Ehrlich–Schwoebel barrier, by exchange.", "The adsorption energy at the step's foot spans 1.692 eV among these 3 methods, or 26% of their mean size.", "Of descent by a hop and descent by exchange, descent by exchange is lower in PBEsol, r²SCAN+rVV10 and RPBE."], "rates_per_second": {"about": "At 25, 100, 250 and 400 °C, for crossing one copy of that saddle from the site that its barrier counts from, by transition-state theory with no tunnelling or recrossing. Every method takes PBEsol's prefactors, which treat the adatom alone, on a held slab, as a quantum harmonic oscillator. The prefactors haven't been checked against measurements, and an error of 0.1 eV in a barrier changes a rate 49-fold at 25 °C and 5.6-fold at 400 °C.", "hopping on the terrace": {"prefactor": "3.4e12, 3.3e12, 3.3e12, 3.3e12 (from vibrations of 3.5, 3.8 and 6.7 THz at the site, and 4.4 and 6.2 THz across the saddle)", "PBEsol": "5.5e-5, 1.3e-1, 9.0e2, 1.2e5", "r²SCAN+rVV10": "1.0e0, 3.3e2, 2.4e5, 9.4e6", "RPBE": "8.4e-4, 1.1e0, 4.3e3, 4.1e5", "fastest_over_slowest": "1.8e4, 2.5e3, 2.7e2, 77"}, "hopping along the step's foot": {"prefactor": "5.6e12, 5.6e12, 5.5e12, 5.5e12 (from vibrations of 4.0, 4.1 and 6.2 THz at the site, and 3.2 and 5.6 THz across the saddle)", "PBEsol": "1.1e-16, 6.3e-11, 2.4e-4, 1.0e0", "r²SCAN+rVV10": "1.9e-11, 9.7e-7, 2.3e-1, 2.2e2", "RPBE": "4.0e-13, 4.5e-8, 2.6e-2, 4.0e1", "fastest_over_slowest": "1.7e5, 1.5e4, 9.7e2, 2.1e2"}, "descending by a hop": {"prefactor": "4.2e12, 4.2e12, 4.1e12, 4.1e12 (from vibrations of 3.1, 3.2 and 6.7 THz at the site, and 2.8 and 5.9 THz across the saddle)", "PBEsol": "7.2e-6, 2.7e-2, 3.1e2, 5.6e4", "r²SCAN+rVV10": "4.2e-2, 2.7e1, 4.4e4, 2.6e6", "RPBE": "6.8e-2, 4.0e1, 5.7e4, 3.2e6", "fastest_over_slowest": "9.4e3, 1.5e3, 1.8e2, 57"}, "descending by exchange": {"prefactor": "3.4e12, 3.3e12, 3.3e12, 3.3e12 (assumed to be that for hopping on the terrace, so these rates may be tenfold off or more)", "PBEsol": "2.2e4, 9.7e5, 7.2e7, 7.9e8", "r²SCAN+rVV10": "7.3e5, 1.6e7, 5.3e8, 3.7e9", "RPBE": "1.8e4, 8.0e5, 6.3e7, 7.1e8", "fastest_over_slowest": "42, 20, 8.4, 5.2"}}, "sites_and_saddles_in_PBEsol": {"terrace site": {"nearest_neighbours_A": "2 Ru at 2.35, 1 Ru at 2.36", "distance_beyond_the_edge's_row_A": -2.97, "height_over_the_edge's_row_A": 1.73, "most_displaced_atom_of_the_slab": "Ru, by 0.15 Å", "adatom's_Bader_charge_e": -0.06, "adatom's_Hirshfeld_moment_muB": 0.0, "change_in_the_work_function_eV": -0.27, "atoms_around_the_adatom_A": "Ru 0.00 0.00 0.00; Ru -1.48 1.15 -1.41; Ru 1.48 1.15 -1.41; Ru 0.00 -1.32 -1.96; Ag 0.00 3.42 -0.68; Ru -2.70 -1.16 -1.99; Ru 2.70 -1.16 -1.99; Ru 0.00 0.81 -3.66"}, "saddle on the terrace": {"nearest_neighbours_A": "1 Ru at 2.26, 1 Ru at 2.29, 1 Ru at 2.63", "distance_beyond_the_edge's_row_A": -3.44, "height_over_the_edge's_row_A": 1.7, "most_displaced_atom_of_the_slab": "Ru, by 0.35 Å", "adatom's_Bader_charge_e": -0.06, "adatom's_Hirshfeld_moment_muB": 0.0, "change_in_the_work_function_eV": -0.23, "adatom's_rough_share_of_the_motion_along_the_path": 0.87, "atoms_around_the_adatom_A": "Ru 0.00 0.00 0.00; Ru 0.56 1.80 -1.25; Ru -1.01 -0.89 -1.86; Ru 1.78 -0.77 -1.77; Ru -2.26 1.57 -1.33; Ru 3.16 1.57 -1.33; Ru -0.89 1.24 -3.50; Ru 0.41 -3.01 -2.36; Ru -0.95 3.80 -0.89; Ru 1.77 1.28 -3.52; Ru 0.41 -1.01 -4.01; Ru -3.66 -0.69 -1.88"}, "site at the brink": {"energy_over_the_terrace_site_eV": 0.47, "nearest_neighbours_A": "2 Ru at 2.36, 1 Ru at 2.39", "distance_beyond_the_edge's_row_A": -0.68, "height_over_the_edge's_row_A": 1.76, "most_displaced_atom_of_the_slab": "Ru, by 0.16 Å", "adatom's_Bader_charge_e": -0.07, "adatom's_Hirshfeld_moment_muB": 0.0, "change_in_the_work_function_eV": -0.24, "atoms_around_the_adatom_A": "Ru 0.00 0.00 0.00; Ru 1.33 1.14 -1.58; Ru -1.33 1.14 -1.58; Ru 0.00 -1.27 -2.02; Ru 2.67 -1.15 -2.01; Ru -2.67 -1.15 -2.01; Ru 0.00 0.83 -3.70"}, "saddle of the descent by a hop": {"energy_over_the_terrace_site_eV": 1.521, "nearest_neighbours_A": "2 Ru at 2.30", "distance_beyond_the_edge's_row_A": 0.88, "height_over_the_edge's_row_A": 1.71, "most_displaced_atom_of_the_slab": "Ru, by 0.04 Å", "adatom's_Bader_charge_e": 0.01, "adatom's_Hirshfeld_moment_muB": 1.05, "cell's_moment_muB": 1.06, "change_in_the_work_function_eV": -0.27, "adatom's_rough_share_of_the_motion_along_the_path": 0.92, "atoms_around_the_adatom_A": "Ru 0.00 0.00 0.00; Ru -1.30 -0.49 -1.84; Ru 1.30 -0.49 -1.84; Ru 0.00 -2.65 -2.33; Ru 1.35 1.61 -3.43; Ru -1.35 1.61 -3.43; Ru 0.00 -0.69 -4.03"}, "saddle of the descent by exchange": {"energy_over_the_terrace_site_eV": 0.953, "nearest_neighbours_A": "1 Ru at 2.28, 2 Ru at 2.43, 1 Ag at 2.69", "distance_beyond_the_edge's_row_A": -0.5, "height_over_the_edge's_row_A": 0.95, "most_displaced_atom_of_the_slab": "Ru, by 1.56 Å, with its neighbours 1 Ru at 2.28, 1 Ru at 2.35, 1 Ru at 2.38 Å", "adatom's_Bader_charge_e": -0.02, "adatom's_Hirshfeld_moment_muB": 0.27, "cell's_moment_muB": 0.34, "change_in_the_work_function_eV": -0.07, "adatom's_rough_share_of_the_motion_along_the_path": 0.56, "atoms_around_the_adatom_A": "Ru 0.00 0.00 0.00; Ru 0.94 2.01 -0.49; Ru -1.26 -1.63 -1.28; Ru 1.46 -1.49 -1.25; Ag -2.53 0.77 -0.47; Ru 2.89 0.67 -0.80; Ru -1.22 0.52 -2.92; Ru 1.41 0.52 -2.86; Ru 0.04 2.84 -2.50; Ru 0.09 -1.78 -3.44; Ru 0.08 -3.77 -1.79"}, "site at the step's foot": {"energy_over_the_terrace_site_eV": -1.103, "nearest_neighbours_A": "2 Ru at 2.45, 2 Ru at 2.56, 1 Ru at 2.60", "distance_beyond_the_edge's_row_A": 2.28, "height_over_the_edge's_row_A": -0.07, "most_displaced_atom_of_the_slab": "Ru, by 0.07 Å", "adatom's_Bader_charge_e": -0.03, "adatom's_Hirshfeld_moment_muB": 0.0, "change_in_the_work_function_eV": -0.08, "atoms_around_the_adatom_A": "Ru 0.00 0.00 0.00; Ru -1.41 -0.16 -1.99; Ru 1.41 -0.16 -1.99; Ru -1.26 -2.19 -0.43; Ru 1.26 -2.19 -0.43; Ru 0.00 2.11 -1.52; Ru 0.00 -2.46 -2.56; Ru 2.70 2.12 -1.56; Ru -2.70 2.12 -1.56; Ru 0.00 1.06 -3.92"}, "saddle along the step's foot": {"energy_over_the_terrace_site_eV": 0.596, "nearest_neighbours_A": "1 Ru at 2.33, 1 Ru at 2.36, 1 Ru at 2.57", "distance_beyond_the_edge's_row_A": 3.05, "height_over_the_edge's_row_A": -0.22, "most_displaced_atom_of_the_slab": "Ru, by 0.14 Å", "adatom's_Bader_charge_e": -0.03, "adatom's_Hirshfeld_moment_muB": 0.21, "cell's_moment_muB": 0.27, "change_in_the_work_function_eV": -0.11, "adatom's_rough_share_of_the_motion_along_the_path": 0.82, "atoms_around_the_adatom_A": "Ru 0.00 0.00 0.00; Ru 0.30 -1.01 -2.08; Ru -1.18 1.39 -1.49; Ru 1.62 1.31 -1.49; Ag 0.24 -2.89 -0.07; Ru -2.45 -0.92 -2.02; Ru 2.96 -0.93 -2.04; Ru 0.23 3.64 -1.07; Ru -2.52 -3.04 -0.44; Ru -1.10 0.29 -3.94"}, "rearranged structure": {"energy_over_the_terrace_site_eV": -1.467, "nearest_neighbours_A": "1 Ru at 2.52, 1 Ru at 2.53, 2 Ru at 2.57, 2 Ru at 2.68, 1 Ru at 2.70, 1 Ag at 2.80", "distance_beyond_the_edge's_row_A": -0.02, "height_over_the_edge's_row_A": 0.04, "most_displaced_atom_of_the_slab": "Ag, by 2.63 Å, with its neighbours 1 Ru at 2.73, 1 Ru at 2.74, 3 Ru at 2.80 Å", "adatom's_Bader_charge_e": -0.06, "adatom's_Hirshfeld_moment_muB": 0.0, "change_in_the_work_function_eV": -0.08, "atoms_around_the_adatom_A": "Ru 0.00 0.00 0.00; Ru -1.34 -0.17 -2.13; Ru 1.35 -0.17 -2.14; Ru -1.34 -2.14 -0.49; Ru 1.36 -2.13 -0.49; Ru -2.68 0.00 0.00; Ru 0.02 2.14 -1.62; Ru 2.70 0.03 -0.02; Ag -1.34 2.34 0.74; Ru 0.01 -2.45 -2.66; Ru 2.70 2.13 -1.61; Ru -2.70 2.14 -1.62; Ru 0.01 1.07 -4.03"}}, "clean_surface": {"work_function_eV": {"PBEsol": 4.85, "r²SCAN+rVV10": 4.82, "RPBE": 4.54}, "largest_Hirshfeld_moment_of_an_atom_muB": {"PBEsol": 0.0, "r²SCAN+rVV10": 1.0, "RPBE": 0.0}}, "free_atom": {"moment_muB": {"PBEsol": 4.0, "r²SCAN+rVV10": 4.0, "RPBE": 4.0}}, "notes_on_the_results": {"doubts": ["The search met a structure in which the atom has gone beneath the surface, or displaced or reacted with its atoms, and which is 0.36 eV lower in PBEsol. So any barriers are those of a metastable adatom, and the barrier to that structure, which wasn't calculated, may be lower.", "For the saddle on the terrace, site at the brink and saddle of the descent by exchange, the program warned in r²SCAN+rVV10 that it couldn't confirm the electronic state as the lowest.", "The clean slab is magnetic in r²SCAN+rVV10 (up to 1.00 μB on an atom), but not in PBEsol and RPBE. That magnetism may be an error of the functional, which its values then carry."]}, "run_times": ["r²SCAN+rVV10 relaxation of a bulk metal in the DFT code (2 atoms): 12 s on 8 vCPUs (AMD EPYC).", "r²SCAN+rVV10 relaxation of a clean slab (108 atoms): 5,740 s on 16 vCPUs (AMD EPYC).", "PBEsol relaxation of a bulk metal in the DFT code (2 atoms): 8 s on 8 vCPUs (AMD EPYC).", "PBEsol relaxation of a clean slab, 2 runs (108 atoms): 327 to 531 s each on 16 vCPUs (AMD EPYC).", "search for sites and paths on the learned potential PET-MAD-S v1.6.0 (109 atoms): 1,196 s on 8 vCPUs (AMD EPYC).", "PBEsol single points that steer the search in the DFT code, 13 runs (109 atoms): 158 to 869 s each on 16 vCPUs (AMD EPYC).", "search for sites and paths on the learned potential PET-OMAD-S v1.0.0, corrected to the DFT points so far, 4 runs (109 atoms): 224 to 678 s each on 8 vCPUs (AMD EPYC, Intel Xeon).", "search for sites and paths on the learned potential PET-OMAD-S v1.0.0, corrected to the DFT points so far (109 atoms): 642 s on 16 vCPUs (AMD EPYC).", "PBEsol points that settle a minimum, and its search for lower states, in the DFT code, 5 runs (109 atoms): 581 to 1,369 s each on 16 vCPUs (AMD EPYC, Intel Xeon).", "PBEsol points that settle a saddle, and its search for lower states, in the DFT code, 6 runs (109 atoms): 939 to 3,410 s each on 16 vCPUs (AMD EPYC, Intel Xeon).", "PBEsol single point of a clean slab, with the search for lower states, in the DFT code (108 atoms): 620 s on 16 vCPUs (Intel Xeon).", "PBEsol states of a free atom in the DFT code (1 atoms): 14 s on 8 vCPUs (AMD EPYC).", "PBEsol single points for the adatom's vibrations in the DFT code, 6 runs (109 atoms): 305 to 1,128 s each on 16 vCPUs (AMD EPYC).", "r²SCAN+rVV10 single point of a clean slab, with the search for lower states, in the DFT code (108 atoms): 7,128 s on 16 vCPUs (AMD EPYC).", "r²SCAN+rVV10 states of a free atom in the DFT code (1 atoms): 40 s on 8 vCPUs (AMD EPYC).", "r²SCAN+rVV10 points that settle a minimum, and its search for lower states, in the DFT code, 3 runs (109 atoms): 3,761 to 6,692 s each on 32 vCPUs (AMD EPYC, Intel Xeon).", "r²SCAN+rVV10 points that settle a saddle, and its search for lower states, in the DFT code, 5 runs (109 atoms): 3,659 to 6,186 s each on 32 vCPUs (AMD EPYC).", "RPBE relaxation of a bulk metal in the DFT code (2 atoms): 8 s on 8 vCPUs (AMD EPYC).", "RPBE relaxation of a clean slab, 2 runs (108 atoms): 463 to 1,025 s each on 16 vCPUs (AMD EPYC).", "RPBE single point of a clean slab, with the search for lower states, in the DFT code (108 atoms): 2,365 s on 16 vCPUs (Intel Xeon).", "RPBE states of a free atom in the DFT code (1 atoms): 16 s on 8 vCPUs (AMD EPYC).", "RPBE points that settle a minimum, and its search for lower states, in the DFT code, 3 runs (109 atoms): 765 to 2,441 s each on 16 vCPUs (AMD EPYC, Intel Xeon).", "RPBE points that settle a saddle, and its search for lower states, in the DFT code, 5 runs (109 atoms): 795 to 4,426 s each on 16 vCPUs (AMD EPYC, Intel Xeon)."]}